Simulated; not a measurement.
{"formula": "Sr2Ti7O16", "space_group": "R-3", "property": "electronic permittivity and Born charges", "method": {"name": "HSE06 perturbation theory, with the ions held, on the structure from r²SCAN", "program": "dft", "known_error": "In our tests of HSE06 on 19 crystals without moments, the electronic permittivity was typically 2% from the measured one, and at worst 35% too low."}, "notes": ["The indices and the reflectance, at normal incidence, hold well below the gap and above the vibrations, and the polarisability is by Clausius and Mossotti's relation. A single permittivity is a mean over directions, and the single index and the reflectance follow from the mean electronic permittivity. The principal indices are listed lowest first, and the birefringence is their spread.", "Tensors have x along a and y in the plane of a and b, and a Born tensor is that of the atom at its site's listed position, with a row for each direction of the field. An element's sites are numbered in the structure's order.", "The structure's stability wasn't tested in HSE06.", "The remaining notes are on the crystal's structure and ground state.", "The gap in r²SCAN is typically 20 to 30% too narrow, by our tests."], "values": {"electronic_permittivity": 5.53, "refractive_index": 2.35, "principal_refractive_indices": [2.324, 2.324, 2.403], "birefringence": 0.078, "reflectance_below_the_gap": 0.163, "electronic_polarisability_Å3_per_formula_unit": 38.5, "electronic_permittivity_tensor": [[5.4, 0, 0], [0, 5.4, 0], [0, 0, 5.77]], "born_charges_e": [{"site": "Sr", "mean": 2.54, "tensor": [[2.32, 0.01, 0], [-0.01, 2.32, 0], [0, 0, 2.99]]}, {"site": "Ti1", "mean": 6.94, "tensor": [[6.28, -0.11, 0], [0.11, 6.28, 0], [0, 0, 8.26]]}, {"site": "Ti2", "mean": 5.41, "tensor": [[5.54, 0.86, 0.54], [0.84, 5.05, -0.58], [0.29, -0.46, 5.64]]}, {"site": "O1", "mean": -2.89, "tensor": [[-3.53, 0.26, 0], [-0.26, -3.53, 0], [0, 0, -1.62]]}, {"site": "O2", "mean": -2.56, "tensor": [[-3.03, -0.29, 0], [0.29, -3.03, 0], [0, 0, -1.62]]}, {"site": "O3", "mean": -3.01, "tensor": [[-1.93, 0.57, -0.85], [0.53, -2.65, 1.35], [-0.87, 1.44, -4.45]]}, {"site": "O4", "mean": -2.58, "tensor": [[-3.0, -0.36, 0.22], [-0.35, -2.27, -0.01], [0.02, 0.05, -2.48]]}]}, "structure": {"cell": {"a": 6.094, "c": 25.025}, "sites": [["Sr", "6c", 0, 0, 0.3333], ["Ti", "3a", 0, 0, 0], ["Ti", "18f", 0.0007, 0.3731, 0.8831], ["O", "6c", 0, 0, 0.2323], ["O", "6c", 0, 0, 0.4322], ["O", "18f", 0.0059, 0.2699, 0.9551], ["O", "18f", 0.0171, 0.2837, 0.1373]], "relaxed_in": "r²SCAN", "starting_structure": "a guess, made by putting other elements into a known structure and scaling its cell"}, "ground_state": {"method": "r²SCAN", "program": "dft", "energy_above_hull_meV_per_atom": 69, "magnetic_order": "none"}, "run_times": {"this_property": ["HSE06 single point (25 atoms, 16 k-points): 15 s on 16 vCPUs (AMD EPYC).", "HSE06 DFPT permittivity and Born charges with their ground state (25 atoms, 16 k-points): 5.6 min on 16 vCPUs (AMD EPYC).", "Together these used 93 vCPU-minutes."]}}